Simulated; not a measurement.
{"formula": "Mg5NiCu4", "space_group": "P4/mmm", "property": "magnetic moments under pressure", "method": {"name": "r²SCAN, from cells of slightly less and more volume with the shape and atoms relaxed, at 0 K", "program": "dft", "known_error": "In our tests of r²SCAN on three strongly magnetic metals, the net moment's fall with pressure was within 12% of the measured one in two of them, but three times too small in YFe₂, and in 29 crystals whose d ln m/d ln V was 1 or more, another meta-GGA found no magnetic order in half, and typically differed by a factor of two in the rest."}, "caution": "The crystal's structure or ground state is in some doubt; see the notes after the results.", "structure": {"cell": {"a": 3.086, "c": 15.633}, "sites": [["Mg", "1a", 0, 0, 0], ["Mg", "2g", 0, 0, 0.2024], ["Mg", "2g", 0, 0, 0.4054], ["Ni", "1d", 0.5, 0.5, 0.5], ["Cu", "2h", 0.5, 0.5, 0.1008], ["Cu", "2h", 0.5, 0.5, 0.305]], "relaxed_in": "r²SCAN", "starting_structure": "a calculated one from the Alexandria database"}, "values": {"log_moment_slope_with_log_volume": null, "hydrostatic_bulk_modulus_GPa": 79.5}, "ground_state": {"method": "r²SCAN", "program": "dft", "energy_above_hull_meV_per_atom": 58, "magnetic_order": "ferromagnetic", "kind_of_order_is_decided_in_this_method": false}, "notes_on_the_results": {"notes": ["With 2% less and more volume (steps of 0.02 in ln V), and the shape and atoms relaxed, in the same magnetic order, the pressure changes by +1.66 and −1.52 GPa, which is a bulk modulus of 79.5 GPa. Each 1% of volume changes a by 0.32% and c by 0.36%.", "The moments are too weak for a slope, at 0.044 μB per atom. From the squeezed cell to the stretched one, the integral of the spin density's size is 0.040, 0.044 and 0.047 μB per atom.", "The remaining notes are on the crystal's structure and ground state.", "The magnetic order is undecided, since the lowest states are too close to rank with confidence. DFT often gives a metal weak moments that the real one lacks, so this one's may not be real."]}, "run_times": {"this_property": ["r²SCAN relaxation in a fixed cell, 5 runs (10 atoms, 576 k-points, spin-polarised): from 15 s (3 steps) to 32 s (2 steps) on 16 vCPUs, summing to 1.9 min."]}}